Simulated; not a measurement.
{"formula": "Cd2PtBr8", "space_group": "C2/m", "property": "effective masses", "method": {"name": "r²SCAN+rVV10 without spin–orbit coupling or phonons, as the bare bands' conductivity masses, averaged over each edge's carriers at 300 K", "program": "The DFT code and BoltzTraP2 26.3.1"}, "notes": ["A carrier's mass is the harmonic mean over directions.", "The distance to the next band is the least at one k-point, among the states within 0.1 eV of the edge.", "Spin–orbit coupling on its heavy atoms can change the masses markedly.", "Coordinates of k are in the reciprocal axes of the conventional cell.", "The remaining notes are on the crystal's structure and ground state.", "In our tests on compounds of Rh, Ir, Pd, Pt or Au with oxygen or a halogen, the gap in r²SCAN+rVV10 was typically 30 to 50% narrower than HSE06's, which may itself be too wide.", "With spin–orbit coupling a gap in r²SCAN+rVV10 is usually too narrow, so it needn't be nearer the real one than the gap without."], "caution": "Some of these results are doubtful; see the notes after them.", "structure": {"cell": {"a": 13.954, "b": 7.064, "c": 6.764, "beta": 93.12}, "sites": [["Cd", "4i", 0.1537, 0, 0.4866], ["Pt", "2a", 0, 0, 0], ["Br", "4i", 0.1646, 0, 0.8762], ["Br", "4i", 0.3272, 0, 0.3889], ["Br", "8j", 0.054, 0.2454, 0.2449]], "relaxed_in": "r²SCAN+rVV10", "starting_structure": "a calculated one from the Alexandria database"}, "values": {"electron_mass_mₑ": 6.4, "electron_masses_by_direction_mₑ": {"along b": 5.0, "at 2° from the normal to the bc plane": 6.0, "at 2° from c": 9.7}, "electron_density_of_states_mass_mₑ": 6.5, "effective_density_of_conduction_states_at_300_K_per_cm3": 4.2e+20, "conduction_bottom_at": "zone-boundary point k = (1, 0, 0)", "distance_to_the_next_conduction_band_eV": 0.11, "hole_mass_mₑ": 2.9, "hole_masses_by_direction_mₑ": {"along b": 2.0, "at 24° from [101]": 2.2, "at 14° from [10−1]": 8.7}, "hole_density_of_states_mass_mₑ": 7.2, "effective_density_of_valence_states_at_300_K_per_cm3": 4.8e+20, "valence_top_at": "Γ", "distance_to_the_next_valence_band_eV": 0.0}, "ground_state": {"method": "r²SCAN+rVV10", "program": "dft", "energy_above_hull_meV_per_atom": 65, "magnetic_order": "none"}, "notes_on_the_results": {"on_the_method": {"known_error": "We have no test on bands as narrow as its electrons', whose masses depend strongly on the functional, and whose real carriers often hop as small polarons, while in our tests the holes' masses of nine semiconductors were 13% off HSE06's."}}, "run_times": {"this_property": ["r²SCAN+rVV10 single point with band energies, 6 runs (11 atoms, 36 k-points): from 5 s (bands at 50 k-points) to 12 s (bands at 320 k-points) on 16 vCPUs (AMD EPYC), summing to 48 s.", "r²SCAN+rVV10 single point with band energies (11 atoms, 36 k-points, bands at 1 k-point): 4 s on 4 vCPUs (AMD EPYC).", "BoltzTraP2, band interpolation and Boltzmann transport (11 atoms, 9 bands, 620 irreducible k-points): 26 s on 4 vCPUs (AMD EPYC).", "Together these used 15 vCPU-minutes."]}}